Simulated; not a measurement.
{"subject": "Segregation of Ta to the coincidence interface of Mo(110) with two sheets of graphene", "series": ["Guests at the coincidence interface of Mo(110) with two sheets of graphene, in which the guest changes", "Ta at the interfaces of Mo (bcc), in which the other material or the faces that meet changes"], "method": "Plane-wave PAW r²SCAN+rVV10, at a cutoff of 450 eV, with no spin–orbit coupling, zero-point energy or entropy. The periodic cell has 184 sites and one guest for every 1.12 nm² of the interface, 10.4 Å from its images. Its size is fixed, and its second interface, whose atoms are held, is 13.3 Å away across the Mo. The learned potential PET-MAD proposed forms at the interface from 47 starts. r²SCAN+rVV10 relaxed 11 of those forms, mostly the likeliest to be lowest. The perfect crystal, in a cell of 128 sites, was searched likewise. The starts had the guest both on sites and in holes, and an atom that it replaces goes to the perfect crystal. A guest beside a vacancy wasn't tried, and a large one may lie lower there. Nor was it tried on the sites of the C or inside that, where it may lie lower. Relaxations ran to 0.015 eV/Å, looser than the program's default, on 4 k-points with a Gaussian smearing of 0.25 eV. Each energy is a single point on 28 k-points, at a smearing of 0.15 eV, with a search for lower electronic states, extrapolated to no smearing. In those the program solves a few k-points and interpolates to the rest, which isn't its default, and the search's trials take a coarser mesh. The other cells' meshes are about as dense. The other methods are such single points on r²SCAN+rVV10's lowest structures, scaled to their own volume of Mo: rev-vdW-DF2 (390 eV, lengths × 1.0015) and RPBE+D4 (390 eV, lengths × 0.9959). Neighbours are an element's atoms up to 1.25 times as far as its nearest. A segregation energy is a form's energy less that of the guest's lowest form in the perfect crystal, so a negative one means that the interface binds it. Whether the guest would dissolve or precipitate isn't tested.", "known_errors": "In our tests on 6 cases at interfaces, twice the area moved the lowest segregation energy by 0.04 eV on average (8% of the mean size, and at most 0.11 eV), and the change in the work of separation by 0.07 eV on average (8% of the mean size, and at most 0.18 eV). Harder searches on other potentials found a form over 0.05 eV lower, in the bulk or at the interface, in none of 20 random cases, and on the faces in 4 of 20. None of those tests had a compound wire or SiO2. ", "lab_check": "Too few measurements could be compared to pass or fail our segregation energies at interfaces. Against the only one, a loosely measured enthalpy at Al's interface with Al₂O₃, r²SCAN bound the guest too weakly, by 57% of the measured size.", "clean_interface": {"method": "r²SCAN+rVV10", "surface_cells_of_wire_and_partner": [16, 22], "angle_between_their_shortest_lattice_vectors_deg": 6.2, "wire_strain_percent": 0, "partner_principal_strains_percent": [-0.1, -2.6], "wire_thickness_A": 13.3, "partner_thickness_A": 5.9, "wire_atoms_in_a_full_layer": 16, "wire_atoms_added_at_the_interface": 0, "wires_outer_layers": [{"atoms": 16, "spacing_from_the_partners_first_layer_A": 2.43}], "pairs_across_the_interface": {"Mo-C": {"shortest_A": 2.25, "within_2.76_A": {"pairs_per_nm2": 33.1, "mean_A": 2.51}}}, "work_of_separation_J_m2": 0.99, "work_of_parting_one_layer_within_the_wire_J_m2": 6.68, "found_by": "learned potentials' searches over translations and the number of the wire's atoms, with the lowest forms relaxed in r²SCAN+rVV10. The orientation and termination were chosen, and the interface was kept sharp."}, "doubts": ["Some of these results are doubtful; see the notes after them."], "in_the_perfect_crystal": [{"form": "in place of Mo", "r²SCAN+rVV10": {"site_without_the_guest": {"neighbours": "14 Mo at a mean 2.90 Å", "Voronoi_volume_A3": 15.5}, "guest_to_neighbours_A": {"Mo": [2.74, 2.74, 2.74, 2.74, 2.74, 2.74, 2.74, 2.74, 3.15, 3.15, 3.15, 3.15, 3.15, 3.15]}, "guest_Voronoi_volume_A3": 15.8, "largest_move_of_the_host_A": 0.02, "guest_Bader_charge_e": 0.61, "guest_Hirshfeld_moment_muB": 0.0}, "rev-vdW-DF2": {"guest_Hirshfeld_moment_muB": 0.0}, "RPBE+D4": {"guest_Hirshfeld_moment_muB": 0.0}}], "at_the_interface": [{"form": "in place of Mo, 1.2 Å from the plane", "such_places_per_nm2": 0.89, "r²SCAN+rVV10": {"site_without_the_guest": {"neighbours": "5 C at a mean 2.86 Å and 10 Mo at a mean 2.89 Å", "Voronoi_volume_A3": 15.6}, "guest_to_neighbours_A": {"C": [2.46, 2.6, 2.61, 2.86, 3.04, 3.07], "Mo": [2.76, 2.77, 2.77, 2.79, 2.84, 2.88, 3.13, 3.19, 3.23, 3.26]}, "guest_Voronoi_volume_A3": 15.8, "largest_move_of_the_host_A": 0.08, "guest_Bader_charge_e": 0.75, "guest_Hirshfeld_moment_muB": 0.0, "segregation_energy_eV": -0.16}, "rev-vdW-DF2": {"guest_Hirshfeld_moment_muB": 0.0}, "RPBE+D4": {"guest_Hirshfeld_moment_muB": 0.0}}, {"form": "in place of Mo, 1.2 Å from the plane", "such_places_per_nm2": 0.89, "r²SCAN+rVV10": {"site_without_the_guest": {"neighbours": "10 Mo at a mean 2.86 Å and 9 C at a mean 3.31 Å", "Voronoi_volume_A3": 16.4}, "guest_off_that_site_A": 0.46, "guest_to_neighbours_A": {"C": [2.48, 2.48, 2.56, 2.66, 2.72, 2.88], "Mo": [2.77, 2.8, 2.82, 2.82, 3.0, 3.03, 3.17, 3.2, 3.33, 3.39]}, "guest_Voronoi_volume_A3": 15.9, "largest_move_of_the_host_A": 0.21, "guest_Bader_charge_e": 0.81, "guest_Hirshfeld_moment_muB": 0.0, "segregation_energy_eV": -0.16}}, {"form": "in place of Mo, 1.2 Å from the plane", "such_places_per_nm2": 0.89, "r²SCAN+rVV10": {"site_without_the_guest": {"neighbours": "4 C at a mean 2.68 Å and 10 Mo at a mean 2.89 Å", "Voronoi_volume_A3": 15.1}, "guest_to_neighbours_A": {"C": [2.43, 2.54, 2.64, 2.97, 3.02, 3.03], "Mo": [2.76, 2.77, 2.77, 2.79, 2.81, 2.85, 3.13, 3.17, 3.2, 3.24]}, "guest_Voronoi_volume_A3": 15.6, "largest_move_of_the_host_A": 0.19, "guest_Bader_charge_e": 0.76, "guest_Hirshfeld_moment_muB": 0.0, "segregation_energy_eV": -0.14}}, {"form": "in place of Mo, 1.2 Å from the plane (the roomiest site)", "such_places_per_nm2": 0.89, "r²SCAN+rVV10": {"site_without_the_guest": {"neighbours": "10 Mo at a mean 2.86 Å and 10 C at a mean 3.43 Å", "Voronoi_volume_A3": 16.6}, "guest_off_that_site_A": 0.57, "guest_to_neighbours_A": {"C": [2.48, 2.5, 2.52, 2.53, 2.64, 2.67], "Mo": [2.79, 2.8, 2.82, 2.83, 3.08, 3.09, 3.19, 3.21, 3.4, 3.42]}, "guest_Voronoi_volume_A3": 15.8, "largest_move_of_the_host_A": 0.26, "guest_Bader_charge_e": 0.84, "guest_Hirshfeld_moment_muB": 0.0, "segregation_energy_eV": -0.12}}, {"form": "in place of Mo, 1.1 Å from the plane", "such_places_per_nm2": 0.89, "r²SCAN+rVV10": {"site_without_the_guest": {"neighbours": "4 C at a mean 2.70 Å and 10 Mo at a mean 2.89 Å", "Voronoi_volume_A3": 15.1}, "guest_to_neighbours_A": {"C": [2.43, 2.54, 2.75, 2.95, 3.04], "Mo": [2.71, 2.76, 2.76, 2.77, 2.79, 2.79, 3.13, 3.14, 3.19, 3.19]}, "guest_Voronoi_volume_A3": 15.5, "largest_move_of_the_host_A": 0.1, "guest_Bader_charge_e": 0.74, "guest_Hirshfeld_moment_muB": 0.0, "segregation_energy_eV": -0.07}}, {"form": "in place of Mo, 1.2 Å from the plane", "such_places_per_nm2": 0.89, "r²SCAN+rVV10": {"site_without_the_guest": {"neighbours": "4 C at a mean 2.74 Å and 10 Mo at a mean 2.88 Å", "Voronoi_volume_A3": 15.4}, "guest_to_neighbours_A": {"C": [2.47, 2.62, 2.92, 2.93], "Mo": [2.72, 2.73, 2.74, 2.75, 2.8, 2.8, 3.15, 3.16, 3.18, 3.2]}, "guest_Voronoi_volume_A3": 15.9, "largest_move_of_the_host_A": 0.16, "guest_Bader_charge_e": 0.72, "guest_Hirshfeld_moment_muB": 0.0, "segregation_energy_eV": -0.05}}, {"form": "in place of Mo, 1.3 Å from the plane (the tightest site)", "such_places_per_nm2": 0.89, "r²SCAN+rVV10": {"site_without_the_guest": {"neighbours": "3 C at a mean 2.43 Å and 10 Mo at a mean 2.87 Å", "Voronoi_volume_A3": 14.2}, "guest_to_neighbours_A": {"C": [2.3, 2.39, 2.68, 2.81, 2.87], "Mo": [2.72, 2.72, 2.73, 2.75, 2.75, 2.76, 3.13, 3.13, 3.14, 3.17]}, "guest_Voronoi_volume_A3": 14.6, "largest_move_of_the_host_A": 0.29, "guest_Bader_charge_e": 0.83, "guest_Hirshfeld_moment_muB": 0.0, "segregation_energy_eV": 0.03}}], "lowest_form": {"segregation_energy_eV": {"r²SCAN+rVV10": -0.16, "rev-vdW-DF2": -0.15, "RPBE+D4": -0.06}, "agreement": "The methods agree on the sign. In r²SCAN+rVV10, rev-vdW-DF2 and RPBE+D4 the interface binds the guest. They span 0.10 eV, or 62% of the largest."}, "cohesion": {"method": "The cell is parted between its two materials by 13 Å of vacuum, with a dipole correction, and relaxed. The change in the work of separation is the guest's energy on the faces less that in its lowest form at the interface (Rice and Wang's measure), so a positive one strengthens it and a negative one embrittles it. This is ideal brittle parting, with no plasticity, and it matters only as far as the guest gathers there. r²SCAN+rVV10 relaxed 5 of the potential's forms on the faces. The two materials stay joined at the cell's second interface.", "lab_check": "This sort missed its lab check, of the sign of a guest's effect on adhesion. With the guest in the lowest form that counted on either face, r²SCAN (in some cases r²SCAN+rVV10) had the right sign in 12 of 13 cases where it lowers a measured adhesion, and in 6 of 11 where it raises one (3 of 11 before we found values on oxides' faces unsound, and stopped counting them). With the guest kept on the wire's face those were 9 of 13 and 9 of 11. Most of the measurements are loose, and a bare face can be far more reactive than a real one.", "doubts": ["Some of these results are doubtful; see the notes after them."], "with_the_guest_on_the_face_of_the_wire": {"form": "in place of Mo, in the outermost plane of the face of Mo", "r²SCAN+rVV10": {"site_without_the_guest": {"neighbours": "10 Mo at a mean 2.86 Å"}, "guest_to_neighbours_A": {"Mo": [2.74, 2.74, 2.75, 2.75, 2.75, 2.76, 3.13, 3.13, 3.14, 3.14]}, "largest_move_of_the_host_A": 0.17, "guest_Bader_charge_e": 0.45, "guest_Hirshfeld_moment_muB": 0.0, "change_in_work_function_eV": 0.02, "segregation_energy_eV": -0.03}, "rev-vdW-DF2": {"guest_Hirshfeld_moment_muB": 0.0}, "RPBE+D4": {"guest_Hirshfeld_moment_muB": 0.0}, "change_in_work_of_separation_eV_per_guest": {"r²SCAN+rVV10": 0.13, "rev-vdW-DF2": 0.1, "RPBE+D4": -0.25}, "at_this_coverage": {"r²SCAN+rVV10": {"J_m2": 0.02, "percent_of_the_clean_work": 1.9}}, "agreement": "The methods disagree on the sign. In RPBE+D4 it lowers the work of separation of the interface. In r²SCAN+rVV10 and rev-vdW-DF2 it raises the work of separation of the interface. They span 0.38 eV, or 152% of the largest."}, "with_the_guest_on_the_face_of_the_other_material": {"form": "added, 1.4 Å beyond the outermost plane of the face of C", "r²SCAN+rVV10": {"guest_to_neighbours_A": {"C": [2.34, 2.34, 2.36, 2.37, 2.38, 2.38]}, "largest_move_of_the_host_A": 0.27, "guest_Bader_charge_e": 0.8, "guest_Hirshfeld_moment_muB": 2.99, "change_in_work_function_eV": 0.0, "segregation_energy_eV": 7.17}, "rev-vdW-DF2": {"guest_Hirshfeld_moment_muB": 2.73}, "RPBE+D4": {"guest_Hirshfeld_moment_muB": 2.82}, "change_in_work_of_separation_eV_per_guest": {"r²SCAN+rVV10": 7.33, "rev-vdW-DF2": 7.3, "RPBE+D4": 7.15}, "at_this_coverage": {"r²SCAN+rVV10": {"J_m2": 1.05, "percent_of_the_clean_work": 106.1}}, "agreement": "The methods agree on the sign. In r²SCAN+rVV10, rev-vdW-DF2 and RPBE+D4 it raises the work of this parting, which isn't the easiest. They span 0.18 eV, or 2% of the largest."}, "notes_on_the_results": {"doubts": ["The host's moves on the faces count from a stored cell, which moves by up to 0.4 Å with no guest.", "In RPBE+D4, on the faces, the program questioned a state or an energy (dispersion_reference_change)."]}}, "structure": {"about": "The lowest form at the interface, relaxed in r²SCAN+rVV10, in Å, from the guest outwards. The interface is normal to z.", "cell": [[1.815, 10.267, 0.0], [-9.982, 5.133, 0.0], [1.536, -0.864, 19.158]], "atoms": "Ta 0.00 0.00 0.00; C 0.58 -0.69 2.29; C -0.78 -0.99 2.28; C 0.97 0.64 2.33; Mo -2.75 0.03 -0.21; Mo 0.96 -2.58 -0.25; Mo 2.76 0.04 -0.25; Mo -0.91 2.62 -0.28; Mo -0.90 -1.26 -2.38; C -1.74 0.04 2.27; Mo 0.93 1.30 -2.40; C 1.54 -1.69 2.00; C 0.01 1.64 2.60; Mo -1.79 -2.56 -0.19; Mo 1.80 2.62 -0.24; C -1.36 1.35 2.57; Mo -1.77 1.29 -2.38; Mo 1.80 -1.25 -2.42; C 2.35 0.93 2.10; C -1.19 -2.32 2.18; C -3.10 -0.29 2.08; C 2.94 -1.40 1.88; C 1.14 -3.02 2.00; C 3.34 -0.06 1.99; C -0.23 -3.34 2.05; C 0.41 2.97 2.60; C 2.75 2.27 2.07; C -2.33 2.35 2.53; C -2.55 -2.65 2.25; C 1.76 3.26 2.23; C -3.51 -1.63 2.09; Mo -3.60 2.57 -0.23; Mo 3.65 -2.52 -0.30; Mo -3.62 -1.27 -2.40; Mo -0.01 -3.83 -2.41; Mo 0.01 3.86 -2.40; Mo 3.64 1.30 -2.43; C -4.07 0.72 1.94; Mo 0.01 0.02 -4.63; C -3.67 2.06 2.13; C -0.56 3.97 2.74; C 2.13 -4.03 1.86; C -1.94 3.68 2.72; C 3.93 -2.40 1.92; C 4.74 0.24 2.04; Mo -0.89 -5.09 -0.19; Mo -4.54 -2.53 -0.22; C -0.64 -4.68 2.18; Mo 4.55 2.57 -0.29; C 4.14 2.57 1.97; Mo -2.72 -3.84 -2.38; Mo -4.50 1.31 -2.43; Mo 2.71 3.86 -2.42; Mo 2.73 -3.83 -2.46; Mo -2.71 3.88 -2.41; Mo 4.57 -1.25 -2.43; Mo -2.71 0.02 -4.63; Mo 0.92 -2.54 -4.64; Mo -0.90 2.58 -4.63; Mo 2.73 0.02 -4.64; C 3.53 -3.73 1.82; Mo -1.79 5.16 -0.27; Mo 1.84 -5.15 -0.30; C -2.95 -3.97 2.51; Mo -1.80 -2.54 -4.62; Mo 1.82 2.58 -4.64; C -4.88 -1.94 2.08; C 0.23 -0.58 5.61; C 1.61 -0.29 5.43; C 5.14 1.57 2.02; C -0.77 0.42 5.69; C -0.17 5.29 2.53; C 2.56 -1.28 5.13; C -0.17 -1.92 5.58; C -4.66 3.05 2.03; C 1.73 -5.36 1.95; C 2.00 1.04 5.53; C -2.17 0.12 5.61; C 0.34 -5.67 2.05; C -2.90 4.68 2.53; C -0.37 1.76 5.80; C 2.16 -2.61 5.08; C 1.03 2.05 5.72; C 0.81 -2.90 5.41; C -2.57 -1.22 5.58; C -1.58 -2.21 5.66; Mo -3.61 2.58 -4.64; C -3.16 1.11 5.49; Mo 3.64 -2.55 -4.65; C -4.26 4.38 2.18; C -1.36 2.76 5.72; C 3.93 -0.99 5.14; C 3.37 1.35 5.49; C -2.76 2.45 5.65; C 1.43 3.38 5.67; Mo 4.52 -5.08 -0.30; C 4.52 -4.74 1.93; Mo -4.49 5.14 -0.25; C -3.95 -1.51 5.37; C 3.13 -3.61 4.91; C -4.51 0.82 5.11; C 4.33 0.33 5.40; C -2.50 6.00 2.48; Mo -4.52 -2.56 -4.64; Mo -0.90 -5.12 -4.64; Mo 4.54 2.59 -4.65; C 0.41 -4.24 5.56; Mo -0.89 -1.27 -6.86; C -1.98 -3.55 5.75; Mo 0.92 1.29 -6.86; C -4.90 -0.51 5.09; Mo -5.43 0.02 -4.65; Mo 1.82 -5.12 -4.65; C -0.96 4.09 5.79; Mo -1.80 5.15 -4.63; C 2.73 -6.36 1.86; C 3.77 2.69 5.50; Mo -1.81 1.30 -6.86; Mo 1.82 -1.27 -6.87; C 0.44 4.39 5.78; C 2.81 3.70 5.63; C -0.98 -4.55 5.68; C 4.90 -1.99 5.16; C 4.51 -3.31 4.95; C -3.74 3.44 5.53; C -4.34 -2.83 5.48; C 4.13 -6.06 1.90; C 2.74 -4.94 5.07; C -3.37 -3.84 5.68; C 1.39 -5.23 5.44; Mo 3.64 -6.40 -2.46; Mo -3.62 6.44 -2.43; Mo -3.61 -1.28 -6.86; Mo 0.01 -3.83 -6.86; Mo 0.02 3.86 -6.86; C -1.95 5.10 5.68; Mo 3.63 1.30 -6.87; C 5.68 0.66 5.52; Mo -0.27 0.40 7.94; C -3.46 7.00 2.18; C -3.34 4.78 5.67; Mo 0.66 -2.16 7.88; Mo 2.45 0.45 7.86; Mo -4.53 5.15 -4.65; Mo -2.71 -3.84 -6.86; Mo -4.53 1.29 -6.86; Mo -2.72 3.86 -6.85; Mo 4.54 -1.27 -6.87; Mo 2.73 -3.83 -6.87; Mo 2.73 3.86 -6.88; C 6.09 2.00 5.45; Mo -3.02 0.44 7.90; Mo -2.09 -2.13 7.93; Mo -1.17 2.96 7.96; Mo 1.52 3.02 7.94; C 3.70 -5.94 5.06; Mo 3.36 -2.14 7.93; Mo 0.00 0.02 -9.09; Mo -3.91 3.02 7.87; Mo 1.56 -4.73 7.85; Mo -1.18 -4.69 7.95; Mo 4.26 3.00 7.84; Mo 5.19 0.42 7.85; Mo -0.89 2.58 -9.05; Mo -4.81 -2.16 7.86; Mo -2.71 0.01 -9.08; Mo 0.92 -2.54 -9.11; Mo 2.71 0.01 -9.11; C 3.31 -7.25 5.34; Mo -1.78 -2.55 -9.09; Mo 1.83 2.57 -9.12; Mo -2.06 5.53 7.93; Mo 3.64 -6.40 -6.87; Mo -3.63 6.43 -6.86; Mo -3.64 2.56 -9.07; Mo 3.63 -2.57 -9.10; Mo 4.27 -4.70 7.93; Mo -4.53 -2.55 -9.06; Mo -0.87 -5.11 -9.09; Mo 4.55 2.59 -9.13; Mo -1.80 5.14 -9.04; Mo -5.43 0.00 -9.09; Mo 1.84 -5.12 -9.12; Mo -4.55 5.14 -9.08"}, "notes_on_the_results": {"doubts": ["In RPBE+D4, at the interface, the program questioned a state or an energy (dispersion_reference_change)."]}, "run_times": ["r²SCAN+rVV10 stresses of the perfect crystal, for its lattice, in the DFT code (1 atoms): 11 s on 16 vCPUs (AMD EPYC).", "relaxations with the learned potential PET-MAD, which propose the guest's sites, 3 runs (128 to 184 atoms): 144 to 245 s each on 16 vCPUs (AMD EPYC, Intel Xeon).", "r²SCAN+rVV10 relaxation, 17 runs (128 to 184 atoms): 206 to 1,380 s each on 8 vCPUs (AMD EPYC, Intel Xeon).", "r²SCAN+rVV10 single point, with a search for lower electronic states, in the DFT code (128 atoms): 28 s on one H200.", "r²SCAN+rVV10 single point, with a search for lower electronic states, in the DFT code, 8 runs (128 to 184 atoms): 464 to 1,710 s each on 16 vCPUs (AMD EPYC, Intel Xeon).", "rev-vdW-DF2 stresses of the perfect crystal, for its lattice, in the DFT code (1 atoms): 12 s on 16 vCPUs (AMD EPYC).", "rev-vdW-DF2 single point, with a search for lower electronic states, in the DFT code, 3 runs (128 to 184 atoms): 175 to 537 s each on 16 vCPUs (AMD EPYC, Intel Xeon).", "RPBE+D4 stresses of the perfect crystal, for its lattice, in the DFT code (1 atoms): 9 s on 16 vCPUs (AMD EPYC).", "RPBE+D4 single point, with a search for lower electronic states, in the DFT code, 3 runs (128 to 184 atoms): 303 to 329 s each on 16 vCPUs (AMD EPYC, Intel Xeon).", "r²SCAN+rVV10 single point, with a search for lower electronic states, in the DFT code, 6 runs (184 to 185 atoms): 36 to 99 s each on one H100.", "rev-vdW-DF2 single point, with a search for lower electronic states, in the DFT code, 4 runs (184 to 185 atoms): 29 to 61 s each on one H100.", "RPBE+D4 single point, with a search for lower electronic states, in the DFT code, 4 runs (184 to 185 atoms): 29 to 41 s each on one H100.", "r²SCAN+rVV10 relaxation, 6 runs (184 to 185 atoms): 36 to 57 s each on one H100.", "r²SCAN+rVV10 relaxation, 3 runs (184 to 185 atoms): 756 to 1,870 s each on 16 vCPUs (Intel Xeon)."]}